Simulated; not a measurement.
{"formula": "C5H5O3N", "space_group": "P-1", "property": "Bader charges", "method": {"name": "r²SCAN+rVV10, with Bader's analysis of the density", "program": "our DFT code", "known_error": "In our tests on over 100 crystals, our DFT code's and VASP's mean charges of an element differed by 0.01 e in the median, and by about 0.3 e at most, in perchlorates, where our DFT code's match a calculation with all the electrons."}, "notes": ["Sites are numbered by element in the order of the structure's list, and are given only where an element's atoms differ by 0.05 e or more.", "A Bader charge is not an oxidation state: in a salt it's usually smaller, and in an alloy it also counts how the atoms share the space.", "Our own script averages the atoms' charges, and gives any maximum of the density on a bond between two like atoms of a non-metal or metalloid to those atoms.", "The remaining notes are on the crystal's structure and ground state.", "In a crystal of molecules, the gap in r²SCAN+rVV10 was typically 35 to 45% narrower than by G₀W₀ in our tests."], "structure": {"cell": {"a": 4.72, "b": 5.574, "c": 10.104, "alpha": 83.45, "beta": 76.79, "gamma": 78.32}, "sites": [["C", "2i", 0.0199, 0.4633, 0.2411], ["C", "2i", 0.0517, 0.2827, 0.7941], ["C", "2i", 0.1986, 0.4495, 0.3311], ["C", "2i", 0.2452, 0.1555, 0.8861], ["C", "2i", 0.3524, 0.2473, 0.4108], ["H", "2i", 0.0483, 0.6852, 0.7957], ["H", "2i", 0.2325, 0.0951, 0.4307], ["H", "2i", 0.3684, 0.3088, 0.507], ["H", "2i", 0.4237, 0.82, 0.6454], ["H", "2i", 0.4808, 0.2118, 1.0063], ["O", "2i", 0.2319, 0.68, 0.3474], ["O", "2i", 0.3027, 0.9299, 0.9015], ["O", "2i", 0.3454, 0.3067, 0.9457], ["N", "2i", 0.0722, 0.8496, 0.2685]], "relaxed_in": "r²SCAN+rVV10", "starting_structure": "a measured one from the Crystallography Open Database"}, "values": {"mean_charges_e": {"C": 0.55, "H": 0.21, "O": -1.08, "N": -0.55}, "charges_of_unlike_sites_e": {"C1": 0.04, "C2": 0.55, "C3": 0.43, "C4": 1.72, "C5": 0.01, "H1": 0.16, "H2": 0.07, "H3": 0.06, "H4": 0.08, "H5": 0.66, "O1": -0.78, "O2": -1.24, "O3": -1.22}, "mean_basin_volumes_Å3": {"C": 8.6, "H": 4.8, "O": 15.1, "N": 13.9}}, "ground_state": {"method": "r²SCAN+rVV10", "program": "our DFT code", "energy_above_hull_meV_per_atom": 316, "magnetic_order": "none"}, "notes_on_the_results": {"notes": ["The remaining notes are on the crystal's structure and ground state.", "Its volume ends 10% smaller than in the measured structure from which it began. The calculation leaves out thermal and zero-point expansion.", "Another structure of this formula, a measured one (COD 2223524) in space group P2_1/c, made of separate C₅H₅O₃N molecules whose atoms are bonded differently, lies 133 meV per atom below the crystal."]}, "run_times": {"this_property": ["Our DFT code, r²SCAN+rVV10 single point with Bader charges (28 atoms, 168 k-points): 21 s on 16 vCPUs (AMD EPYC)."]}}